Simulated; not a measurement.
{"formula": "Pd5Au6Zn", "space_group": "Cmmm", "property": "electric field gradients and quadrupole couplings", "method": {"name": "r²SCAN", "program": "our DFT code", "known_error": "These runs use's own PAW data, which differ from the ground state's."}, "notes": ["The gradients are for atoms at rest. Vzz is the tensor's principal value of largest size. A coupling is the size of eQVzz/h, for the isotope's tabulated quadrupole moment Q (Stone, IAEA, INDC(NDS)-0833, 2021). A site's number counts its element's sites in the structure's order.", "Spin–orbit coupling is left out, which can move the gradients at and beside Au. In our tests it moved some heavy elements' by next to nothing, and Bi's in Bi₂Se₃ by over half."], "caution": "Some of these results are doubtful; see the notes after them.", "values": {"sites": {"Pd1": {"Vzz_1e21_V_per_m2": 1.03, "asymmetry": 0.8, "isotope": "105Pd", "quadrupole_coupling_size_MHz": 16.4, "highest_NQR_line_MHz": 4.5}, "Pd2": {"Vzz_1e21_V_per_m2": null}, "Pd3": {"Vzz_1e21_V_per_m2": -2.6, "asymmetry": 0.15, "isotope": "105Pd", "quadrupole_coupling_size_MHz": 41.5, "highest_NQR_line_MHz": 12.4}, "Au1": {"Vzz_1e21_V_per_m2": 5.61, "asymmetry": 0.98, "isotope": "197Au", "quadrupole_coupling_size_MHz": 74.2, "highest_NQR_line_MHz": 42.6}, "Au2": {"Vzz_1e21_V_per_m2": 5.21, "asymmetry": 0.34, "Vzz_axis": "along its bonds to Pd and Zn", "isotope": "197Au", "quadrupole_coupling_size_MHz": 68.9, "highest_NQR_line_MHz": 35.1}, "Zn": {"Vzz_1e21_V_per_m2": 1.36, "asymmetry": 0.12, "isotope": "67Zn", "quadrupole_coupling_size_MHz": 4.02, "highest_NQR_line_MHz": 1.2}}}, "structure": {"cell": {"a": 4.027, "b": 11.992, "c": 7.975}, "sites": [["Pd", "2a", 0, 0, 0], ["Pd", "4i", 0, 0.3328, 0], ["Pd", "4j", 0, 0.3397, 0.5], ["Au", "4l", 0, 0.5, 0.2484], ["Au", "8n", 0, 0.1666, 0.2526], ["Zn", "2d", 0, 0, 0.5]], "relaxed_in": "r²SCAN", "starting_structure": "a calculated one from the Alexandria database"}, "ground_state": {"method": "r²SCAN", "program": "our DFT code", "energy_above_hull_meV_per_atom": 29, "magnetic_order": "none"}, "notes_on_the_results": {"notes": ["In 10²¹ V/m², Vzz comes out as −0.4 (asymmetry 0.37) at Pd2. That isn't given as a value, since it changes much with the k-points.", "At Au2, a coarser mesh of k-points changes the gradient by 6%.", "By Löwdin's projections in our DFT code, Au1's d orbitals hold 9.74 electrons, and dxy + dx²−y² − (dxz + dyz)/2 − dz² is 0.00, with z along the axis of Vzz; Au2's d orbitals hold 9.74 electrons, and dxy + dx²−y² − (dxz + dyz)/2 − dz² is 0.00, with z along the axis of Vzz. These counts move charge from anions to cations, so they compare only between sites with like neighbours, and to about 0.03 electron. A positive imbalance makes Vzz more positive, but uneven p orbitals, which aren't counted, often outweigh it.", "The gradient at Pd1 and Pd3 is what is left of large parts that cancel. In our repeats of gradients over 0.3 × 10²¹ V/m² that passed our other checks, our DFT code's and VASP's sizes differed by over a quarter at 3 of 36 sites of Pd.", "The gradient at Au1 and Au2 is less sure than the known error says. Those of linear gold(I) were 11 to 38% too small, and those of square-planar gold(III) up to 1.9 mm/s off, most of all where the measured one is near zero.", "At Pd1, Pd3 and Zn, a coarser mesh of k-points may change the gradient by up to a quarter, or by 0.04 × 10²¹ V/m² where it is small.", "Where the asymmetry is near 1, Vzz's sign and axis say little."]}, "run_times": {"this_property": ["Our DFT code, r²SCAN single point with electric field gradients (12 atoms, 960 k-points): 58 s on 4 vCPUs (Intel Xeon).", "Our DFT code, r²SCAN single point with electric field gradients on a coarser k-mesh as a check (12 atoms, 432 k-points): 44 s on 4 vCPUs (Intel Xeon).", "Our DFT code, r²SCAN single point (12 atoms, 432 k-points): 1.8 min on 4 vCPUs (Intel Xeon).", "Together these used 14 vCPU-minutes."]}}